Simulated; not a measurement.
{"formula": "CuSi2P3", "space_group": "Cc", "property": "point defect", "of": {"defect": "P on Si's site", "site": ["Si", "4a", 0.4834, 0.0824, 0.4958]}, "method": {"name": "HSE06 supercell at one k-point, with the atoms held where r²SCAN left them after a search in PBEsol, and corrected for its size", "program": "VASP 6.6.1, with our DFT code for the band gap and the permittivities, and pydefect 0.10.1 for the correction", "known_error": "This sort of defect wasn't checked systematically, but donors' levels deeper than 0.1 eV were 0.3 eV from measured ones on average, and anion vacancies' 0.5 eV."}, "notes": ["Only the nearest neighbours are listed, so longer bonds may be left out.", "A shallow level's depth isn't the hybrid's own, since the model takes its mass and permittivity from the study in r²SCAN."], "caution": "Some of these results are doubtful; see the notes after them.", "structure": {"cell": {"a": 6.383, "b": 11.104, "c": 6.389, "beta": 109.06}, "sites": [["Cu", "4a", 0, 0.0859, 0], ["Si", "4a", 0.0054, 0.249, 0.497], ["Si", "4a", 0.4834, 0.0824, 0.4958], ["P", "4a", 0.1176, 0.0832, 0.3729], ["P", "4a", 0.1245, 0.2526, 0.8769], ["P", "4a", 0.1267, 0.4183, 0.374]], "relaxed_in": "r²SCAN", "starting_structure": "a calculated one from the Alexandria database"}, "values": {"host_band_gap_eV": 0.98, "stable_charges": [1, 0], "transition_levels": [{"charges": "+1/0", "above_valence_band_eV": 0.95, "below_conduction_band_eV": 0.03, "kind": "shallow donor"}]}, "ground_state": {"method": "r²SCAN", "program": "our DFT code", "energy_above_hull_meV_per_atom": 0, "magnetic_order": "none"}, "notes_on_the_results": {"notes": ["Charges from +1 to −1 were calculated, in a supercell of 48 atoms whose images lie 9.8 Å apart. There, at one mean-value k-point, away from Γ, VASP relaxed 14 defect structures with PBEsol, and then, with r²SCAN, the best at each charge that the defect held. A relaxation stops, often at its first step in the second functional, once it is predicted to gain under 4 meV more in the first or 8 meV in the second, and that gain is counted. One that runs out of steps may have up to 50 meV left. The size correction (after Kumagai and Oba) uses a static permittivity of 12.4 to 13.1 by axis, from our DFT code's perturbation theory with r²SCAN. That functional gives this crystal a direct gap of only 0.52 eV, so the permittivity is a rough one, from a coarse k-mesh that avoids the points of high symmetry. Of two sites it is on the one that is lowest at a charge of +1, by 0.05 eV in PBEsol. Its other charges were started only there, and on another site its levels may differ.", "VASP then ran HSE06 on three of the defect's structures and on the perfect cell, with the atoms held. Those are the states that were stable in r²SCAN or might become so, and the hybrid hasn't tested any other charge. The valence-band top is the perfect cell's highest level, moved by r²SCAN's step from its k-point to the true top, and the gap of 1.0 eV is HSE06's by our DFT code.", "As the Fermi level rises through the gap, the defect's charge goes from +1 to 0. (+1/0) is shallow: no deeper state of its electron was found, and a hydrogen-like model with a calculated band mass of 0.38 free-electron masses binds it by roughly 0.032 eV. No negative state was found to be stable in the gap (though the crossing (+1/−1) lies only 0.02 eV inside the conduction band).", "Counting from the valence-band top, the study from r²SCAN's energies, in the same gap, has (+1/0) shallow, about 0.032 eV from the conduction-band bottom by a hydrogen-like model.", "At a charge of +1, it has 4 P at 2.18 to 2.29 Å, where Si had 4 P at 2.21 to 2.29 Å.", "The remaining notes are on the crystal's structure and ground state.", "At its size, the gap in r²SCAN is typically 20 to 40% too narrow, by our tests, and can be under half the real one."]}, "run_times": {"this_property": ["Our DFT code, r²SCAN single point (12 atoms, 36 k-points): 8 s on 4 vCPUs (AMD EPYC).", "Our DFT code, HSE06 single point with band energies (12 atoms, 80 k-points, bands at 4 k-points): 1.9 min on 16 vCPUs (AMD EPYC).", "Our DFT code, r²SCAN single point with band energies (12 atoms, 100 k-points, bands at 4 k-points): 13 s on 4 vCPUs (AMD EPYC).", "Our DFT code, r²SCAN DFPT permittivity and Born charges with their ground state (12 atoms, 36 k-points): 66 s on 16 vCPUs (AMD EPYC).", "Our DFT code, r²SCAN DFPT Γ-point phonons with their ground state (12 atoms, 36 k-points): 7.7 min on 16 vCPUs (AMD EPYC).", "pydefect, finite-size charge corrections, 16 runs: 2 to 3 s each on 4 vCPUs (AMD EPYC), summing to 33 s.", "Its runs, timed or not, include those on the perfect crystal, and the semilocal search for the defect's structures."]}}